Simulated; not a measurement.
{"formula": "MoO3", "space_group": "Pnma", "property": "relaxed structure and ground state", "method": {"name": "rev-vdW-DF2", "program": "VASP 6.6.1", "in_general": "The crystal is relaxed with density functional theory in VASP, a plane-wave PAW code, using rev-vdW-DF2, a nonlocal van der Waals functional, with spin. DFT starts from a learned potential's guess (PET-MAD or PET-OMat) where that lies near the starting structure, and from the starting structure too where the guess goes far. A few collinear magnetic orders are tried wherever a moment survives, and the relaxation keeps the starting symmetry unless such an order lowers it. All this is at 0 K, for perfectly ordered crystals, without zero-point energy, spin–orbit coupling or a Hubbard U. VASP gives the energies, forces and stresses, and our own optimiser moves the atoms and the cell, with the stress corrected for the finite cutoff."}, "values": {"volume_Å3_per_atom": 12.88, "density_g_per_cm3": 4.64, "formation_energy_eV_per_atom": -2.022, "band_gap_eV": 1.8, "least_direct_gap_eV": 2.68, "magnetic_order": "none"}, "structure": {"cell": {"a": 14.258, "b": 3.698, "c": 3.908}, "sites": [["Mo", "4c", 0.1024, 0.25, 0.0724], ["O", "4c", 0.0866, 0.25, 0.5195], ["O", "4c", 0.2198, 0.25, 0.032], ["O", "4c", 0.4352, 0.25, 0.4989]], "relaxed_in": "rev-vdW-DF2", "starting_structure": "a measured one from the Crystallography Open Database", "before_relaxation": {"space_group": "Pnma", "cell": {"a": 13.86, "b": 3.697, "c": 3.962}, "sites": [["Mo", "4c", 0.1013, 0.25, 0.085], ["O", "4c", 0.0881, 0.25, 0.5211], ["O", "4c", 0.2212, 0.25, 0.0348], ["O", "4c", 0.4361, 0.25, 0.5019]]}}, "measured": ["Measured at an unlisted temperature: a = 13.860 Å, b = 3.697 Å and c = 3.962 Å (Sitepu, Powder Diffraction, 2009; COD 9014987). The relaxed volume is 1.5% larger. In the measured cell, the relaxed fractional coordinates put every atom within 0.06 Å of its measured place."], "notes_on_the_results": {"notes": ["Relaxed MoO₃: space group Pnma, 16 atoms in the primitive cell, 12.88 Å³ per atom, 4.64 g/cm³", "Neighbours: Mo has 6 O at 1.68 to 2.40 Å [MoO₆ octahedron, uneven bonds, angles 73 to 105°]. O1 has 2 Mo at 1.76 and 2.17 Å (167° apart). O2 has 1 Mo at 1.68 Å. O3 has 3 Mo (2 at 1.95 and 1 at 2.40 Å, the nearest two 144° apart). The shortest Mo–Mo distance is 3.50 Å.", "The strongest bonds, judged by their lengths, form layers, and the shortest contact between those is O–O at 2.82 Å.", "Formation energy: −2.022 eV per atom, from bcc Mo (space group Im-3m) and O₂ molecules.", "Magnetism: no moments survive from a start with parallel spins.", "Band gap (rev-vdW-DF2): 1.80 eV, indirect, from the zone-boundary point k = (0, 0.5, 0.5) to Γ. The least direct gap is 2.68 eV, at Γ. Here k is in the reciprocal axes of the conventional cell."]}, "run_times": {"this_calculation": ["VASP, rev-vdW-DF2 single point (16 atoms, 24 k-points, spin-polarised, light settings): 2.9 min on 32 vCPUs (AMD EPYC).", "The learned potential PET-OMat, finite-difference Hessian to precondition DFT's relaxation, 2 runs (16 atoms): 6 to 7 s each on 4 vCPUs (AMD EPYC).", "VASP, rev-vdW-DF2 relaxation, 2 runs (16 atoms): 3.4 min (112 k-points, 3 steps) and 5.1 min (24 k-points, 5 steps) on 32 vCPUs.", "VASP, rev-vdW-DF2 single point with band energies (16 atoms, 50 k-points, bands at 75 k-points): 1.7 min on 32 vCPUs (Intel Xeon).", "Together these used 7.0 vCPU-hours."]}}